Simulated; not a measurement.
{"formula": "RbZnI3", "space_group": "Cmc2_1", "property": "Bader charges", "method": {"name": "r²SCAN+rVV10, with Bader's analysis of the density", "program": "our DFT code", "known_error": "In our tests on over 100 crystals, our DFT code's and VASP's mean charges of an element differed by 0.01 e in the median, and by about 0.3 e at most, in perchlorates, where our DFT code's match a calculation with all the electrons."}, "notes": ["Sites are numbered by element in the order of the structure's list, and are given only where an element's atoms differ by 0.05 e or more.", "A Bader charge is not an oxidation state: in a salt it's usually smaller, and in an alloy it also counts how the atoms share the space.", "Our own script averages the atoms' charges, and gives any maximum of the density on a bond between two like atoms of a non-metal or metalloid to those atoms.", "The values leave out spin–orbit coupling.", "The remaining notes are on the crystal's structure and ground state.", "The gap of a halide in r²SCAN+rVV10 is typically 25 to 35% too narrow, by our tests.", "With spin–orbit coupling a gap in r²SCAN+rVV10 is usually too narrow, so it needn't be nearer the real one than the gap without."], "caution": "The crystal's structure or ground state is in some doubt; see the notes after the results.", "values": {"mean_charges_e": {"Rb": 0.87, "Zn": 0.8, "I": -0.55}, "charges_of_unlike_sites_e": {"I1": -0.47, "I2": -0.6}, "mean_basin_volumes_Å3": {"Rb": 32.9, "Zn": 15.1, "I": 51.2}}, "structure": {"cell": {"a": 8.318, "b": 14.481, "c": 6.765}, "sites": [["Rb", "4a", 0, 0.1384, 0], ["Zn", "4a", 0, 0.4264, 0.124], ["I", "4a", 0, 0.4002, 0.5131], ["I", "8b", 0.2317, 0.145, 0.51]], "relaxed_in": "r²SCAN+rVV10", "starting_structure": "a calculated one from the Open Quantum Materials Database"}, "ground_state": {"method": "r²SCAN+rVV10", "program": "our DFT code", "energy_above_hull_meV_per_atom": 20, "magnetic_order": "none"}, "notes_on_the_results": {"notes": ["The remaining notes are on the crystal's structure and ground state.", "The crystal's relaxation moved far from the starting structure.", "The crystal's relaxation began in space group P2_1 with 10 atoms in the primitive cell, and ended within 0.03 Å of the higher symmetry of space group Cmc2_1."]}, "run_times": {"this_property": ["Our DFT code, r²SCAN+rVV10 single point with Bader charges (10 atoms, 90 k-points): 34 s on 4 vCPUs (AMD EPYC)."]}}